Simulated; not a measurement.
{"formula": "Bi2Ti2O7", "space_group": "C2/m", "property": "point defect", "of": {"defect": "Cl on O's site", "site": ["O", "8j", 0.2254, 0.3279, 0.7408]}, "method": {"name": "HSE06 supercell at one k-point, with the atoms held where r²SCAN left them after a search in PBEsol, and corrected for its size", "program": "VASP 6.6.1, with our DFT code for the band gap and the permittivities, and pydefect 0.10.1 for the correction", "known_error": "Twenty donors' levels were 0.13 eV from measured ones on average, but the eight deeper than 0.1 eV were 0.3 off and the worst 1.2."}, "notes": ["Only the nearest neighbours are listed, so longer bonds may be left out.", "In such a compound of Bi and Ti, HSE06's gap may be too wide as well as too narrow, and the levels' depths err with it.", "The remaining notes are on the crystal's structure and ground state.", "With spin–orbit coupling a gap in r²SCAN is usually too narrow, so it needn't be nearer the real one than the gap without."], "caution": "Some of these results are doubtful; see the notes after them.", "values": {"host_band_gap_eV": 3.86, "stable_charges": [1, 0], "further_charges_may_be_stable": true, "transition_levels": [{"charges": "+1/0", "above_valence_band_eV": 3.22, "below_conduction_band_eV": 0.64}]}, "structure": {"cell": {"a": 7.598, "b": 8.203, "c": 5.18, "beta": 96.2}, "sites": [["Bi", "4g", 0, 0.2845, 0], ["Ti", "4i", 0.2391, 0, 0.4594], ["O", "2c", 0, 0, 0.5], ["O", "4i", 0.3922, 0, 0.7719], ["O", "8j", 0.2254, 0.3279, 0.7408]], "relaxed_in": "r²SCAN", "starting_structure": "a calculated one from the Alexandria database"}, "ground_state": {"method": "r²SCAN", "program": "our DFT code", "energy_above_hull_meV_per_atom": 47, "magnetic_order": "none"}, "notes_on_the_results": {"notes": ["Charges from +1 to −3 were calculated, in a supercell of 66 atoms whose images lie 9.7 Å apart. There, at one mean-value k-point, away from Γ, VASP relaxed 19 defect structures with PBEsol, and then, with r²SCAN, the best at each charge that the defect held. A relaxation stops, often at its first step in the second functional, once it is predicted to gain under 4 meV more in the first or 8 meV in the second, and that gain is counted. One that runs out of steps may have up to 50 meV left. The size correction (after Kumagai and Oba) uses a static permittivity of 14 to 42 by axis. Of three sites it is on the one that is lowest at a charge of +1, by 0.47 and 1.47 eV in PBEsol. Its other charges were started only there, and on another site its levels may differ.", "VASP then ran HSE06 on five of the defect's structures and on the perfect cell, with the atoms held. Those are the states that were stable in r²SCAN or might become so, and the hybrid hasn't tested any other charge. The valence-band top is the perfect cell's highest level, moved by r²SCAN's step from its k-point to the true top, and the gap of 3.9 eV is HSE06's by our DFT code. These values leave out spin–orbit coupling, which narrows the ground state's gap by 0.32 eV.", "The study in r²SCAN has these doubts. A charge more negative than −1 would be unusual for this defect, and isn't counted. Its last electrons may be trapped on the host's atoms beside it. By this method an electron also traps itself in the perfect crystal, by 0.31 eV, so no more than the rest of its depth binds it to the defect. Whether a charge more negative than 0 is stable isn't known, since that turns on an energy that this method can't give. The hybrid ran only on its structures, so a level beside a charge of −3 isn't settled here either.", "As the Fermi level rises through the gap, the defect's charge seems to go from +1 to 0, then −3. (+1/0) lies 3.22 eV above the valence-band top and 0.64 eV below the conduction-band bottom. (0/−3) isn't settled: at a charge of −2, its hole might trap itself in so polar a crystal, and no distortion that would trap it was calculated. Whatever that state's energy, the charges −1 and −3 cross 3.73 eV above the valence-band top and 0.13 eV below the conduction-band bottom. The charge of 0 may not be stable at all, since the state at a charge of −2 may lie lower.", "Counting from the valence-band top, the study from r²SCAN's energies, in the same gap, has (+1/0) at 3.00 eV; (0/−3) unsettled at 3.63 eV. That study's energy at a charge of 0 isn't plain r²SCAN's, whose self-interaction tends to spread a carrier. The trapped electron's energy is taken from its orbital, as calculated in the same structure without that carrier. Not all of that study's levels are settled.", "At a charge of +1, it has 2 Ti at 2.52 to 3.02 Å, 2 Bi at 2.78 to 2.86 Å and 5 O at 2.88 to 3.05 Å, where O had 2 Ti at 1.79 to 3.07 Å, 2 Bi at 2.31 to 2.53 Å and 5 O at 2.86 to 3.05 Å, and lies 0.4 Å off the site, and one Ti atom has moved 0.9 Å away from the defect's site. At a charge of 0, with one unpaired electron and 86% of the atoms' spin on one Ti, it has 2 Ti at 2.47 to 2.99 Å, 2 Bi at 2.77 to 2.86 Å and 2 O at 2.86 to 2.96 Å, where O had 2 Ti at 1.79 to 3.07 Å, 2 Bi at 2.31 to 2.53 Å and 2 O at 2.86 to 3.05 Å, and lies 0.4 Å off the site, and one Ti atom has moved 0.8 Å away from the defect's site. At a charge of −3, it has 1 Ti at 2.50 Å, 5 O at 2.84 to 3.04 Å and 1 Bi at 2.85 Å, where O had 1 Ti at 1.79 Å, 1 Bi at 2.53 Å and 4 O at 2.82 to 2.97 Å, and lies 0.8 Å off the site, and 2 O atoms have moved 0.9 to 1.0 Å off their sites.", "With self-interaction taken out, the study in r²SCAN traps an electron 0.86 eV from the conduction-band bottom, at a charge of 0. Methods can differ by half an eV or more on such a carrier, even on one structure.", "At a charge of −3 at least one starting structure didn't settle, or rearranged the whole cell, and is left out.", "These further numbers aren't settled. By HSE06's own states, at +1, 0, −1 and −3, (0/−3) lies 0.09 eV below the conduction-band bottom.", "The remaining notes are on the crystal's structure and ground state.", "Another structure of this formula, one from the Materials Project in space group Pna2_1, lies 29 meV per atom below the crystal.", "Without spin–orbit coupling, a wide gap in r²SCAN of an oxide of Bi is typically within about 10% of the measured edge of absorption."]}, "run_times": {"this_property": ["Our DFT code, r²SCAN single point (11 atoms, 54 k-points): 7 s on 4 vCPUs (AMD EPYC).", "Our DFT code, HSE06 single point with band energies (11 atoms, 36 k-points, bands at 4 k-points): 45 s on 16 vCPUs (AMD EPYC).", "Our DFT code, r²SCAN single point with band energies (11 atoms, 128 k-points, bands at 4 k-points): 8 s on 4 vCPUs (AMD EPYC).", "Our DFT code, r²SCAN DFPT Γ-point phonons, permittivity and Born charges with their ground state (11 atoms, 54 k-points, further k-points of its own for the field's response): 20 s on 16 vCPUs (AMD EPYC).", "pydefect, finite-size charge corrections, 30 runs: 2 to 5 s each on 4 vCPUs (AMD EPYC), summing to 81 s.", "Its runs, timed or not, include those on the perfect crystal, and the semilocal search for the defect's structures."]}}